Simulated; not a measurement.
{"formula": "MgHg2CdSe4", "space_group": "I-42m", "property": "infrared spectrum", "method": {"name": "r²SCAN+rVV10, from the harmonic vibrations at Γ and the Born charges, with the response to a field in r²SCAN", "program": "dft", "known_error": "In our tests of r²SCAN on 200 measured infrared and Raman lines of 41 crystals, half of the frequencies were within 1.6% and nine in ten within 7%, soft ones worst, but no intensity was compared with a measurement."}, "notes": ["By symmetry, the optical modes are 2A1 + 2B1, seen in Raman spectra alone; 4B2 + 6E, seen in both Raman and infrared spectra; and A2, seen in neither.", "Only a few kinds of bond are examined in naming a mode's motion, so it may also stretch others.", "The lines are at their harmonic, transverse frequencies. Stability away from Γ wasn't calculated. Intensities are areas, averaged over directions and for a mole of the formula as it's written. A relative one has the largest as 100, and is null where symmetry forbids the line. Brackets give the direction of the field that is absorbed. Only the main shares of the kinetic energy are given.", "The values leave out spin–orbit coupling.", "The remaining notes are on the crystal's structure and ground state.", "Without spin–orbit coupling, a narrow gap in r²SCAN+rVV10 of a compound of Sb, Te, Hg or Tl can be too wide as well as too narrow."], "caution": "Some of these results are doubtful; see the notes after them.", "structure": {"cell": {"a": 6.097, "c": 12.075}, "sites": [["Mg", "2a", 0, 0, 0], ["Hg", "4d", 0, 0.5, 0.25], ["Cd", "2b", 0, 0, 0.5], ["Se", "8i", 0.2445, 0.2445, 0.1208]], "relaxed_in": "r²SCAN+rVV10", "starting_structure": "a calculated one from the Alexandria database"}, "values": {"infrared_active_lines": 10, "strongest_line_cm-1": 281, "its_intensity_km_per_mol": 413, "total_intensity_km_per_mol": 1672, "highest_polar_longitudinal_frequency_cm-1": 294, "lines": [{"frequency_cm-1": 20, "symmetry": "B1", "relative_intensity": null, "raman_active": true, "kinetic_energy": "Hg 88%"}, {"frequency_cm-1": 26, "symmetry": "E (⊥ c)", "relative_intensity": 6, "raman_active": true, "kinetic_energy": "Hg 36%, Cd 31%, Se 29%"}, {"frequency_cm-1": 46, "symmetry": "E (⊥ c)", "relative_intensity": 3, "raman_active": true, "kinetic_energy": "Hg 74%, Se 20%"}, {"frequency_cm-1": 62, "symmetry": "B2 (∥ c)", "relative_intensity": 1, "raman_active": true, "kinetic_energy": "Cd 53%, Se 34%"}, {"frequency_cm-1": 118, "symmetry": "B2 (∥ c)", "relative_intensity": 41, "raman_active": true, "kinetic_energy": "Hg 50%, Se 44%"}, {"frequency_cm-1": 129, "symmetry": "E (⊥ c)", "relative_intensity": 58, "raman_active": true, "kinetic_energy": "Se 42%, Cd 28%, Hg 24%"}, {"frequency_cm-1": 151, "symmetry": "E (⊥ c)", "relative_intensity": 93, "raman_active": true, "kinetic_energy": "Se 80%, Hg 17%"}, {"frequency_cm-1": 163, "symmetry": "A2", "relative_intensity": null, "raman_active": false, "kinetic_energy": "Se 100%"}, {"frequency_cm-1": 167, "symmetry": "A1", "relative_intensity": null, "raman_active": true, "kinetic_energy": "Se 100%"}, {"frequency_cm-1": 172, "symmetry": "A1", "relative_intensity": null, "raman_active": true, "kinetic_energy": "Se 100%"}, {"frequency_cm-1": 174, "symmetry": "B2 (∥ c)", "relative_intensity": 38, "raman_active": true, "kinetic_energy": "Se 65%, Cd 32%", "motion": "stretches Cd–Se"}, {"frequency_cm-1": 180, "symmetry": "E (⊥ c)", "relative_intensity": 8, "raman_active": true, "kinetic_energy": "Se 72%, Cd 25%", "motion": "stretches Cd–Se"}, {"frequency_cm-1": 181, "symmetry": "B1", "relative_intensity": null, "raman_active": true, "kinetic_energy": "Se 88%"}, {"frequency_cm-1": 280, "symmetry": "B2 (∥ c)", "relative_intensity": 57, "raman_active": true, "kinetic_energy": "Mg 80%, Se 19%", "motion": "stretches Mg–Se"}, {"frequency_cm-1": 281, "symmetry": "E (⊥ c)", "relative_intensity": 100, "raman_active": true, "kinetic_energy": "Mg 81%, Se 19%", "motion": "stretches Mg–Se"}]}, "ground_state": {"method": "r²SCAN+rVV10", "program": "dft", "energy_above_hull_meV_per_atom": 28, "magnetic_order": "none"}, "notes_on_the_results": {"notes": ["The second strongest line, at 151 cm⁻¹, is 93% as strong as the strongest, so a small error could make them change places.", "The Born charges, as means over directions and each element's atoms, are 1.89 for Mg, 2.78 for Hg, 2.27 for Cd and −2.43 for Se."]}, "run_times": {"this_property": ["r²SCAN+rVV10 finite-difference Γ-point phonons with their ground state, 2 runs (8 atoms): 82 s (200 k-points) and 4.2 min (800 k-points) on 16 vCPUs (AMD EPYC).", "r²SCAN DFPT permittivity and Born charges with their ground state (8 atoms, 200 k-points, further k-points of its own for the field's response): 44 s on 16 vCPUs (AMD EPYC).", "Together these used 1.7 vCPU-hours."]}}